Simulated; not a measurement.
{"formula": "Cu2HgSiTe2S2", "space_group": "C2", "property": "quasiparticle band gap", "method": {"name": "G₀W₀ from r²SCAN with the DFT code's correction for the incomplete basis, without phonons or spin–orbit coupling, but for the values that name the coupling", "program": "The DFT code, with the basis correction from", "known_error": "In our tests on 40 compounds of Cu, G₀W₀ from r²SCAN with the basis correction and the self-energy's diagonal alone missed 26 measured band gaps by 0.3 eV on average (by 14% in the median) and by 0.8 at worst, and was too wide in 6 and too narrow in 20. It lay from 0.19 eV below to 0.78 eV above the 14 measured optical gaps, which excitons can lower, and differed from them by 7% in the median. Spin–orbit coupling was included in those tests."}, "notes": ["For the gap with spin–orbit coupling, each band edge is moved as the coupling moves it in r²SCAN."], "values": {"band_gap_eV": 0.96, "gap_type": "direct", "valence_top_at": "Γ", "conduction_bottom_at": "Γ", "least_direct_gap_eV": 0.96, "numerical_error_eV": 0.26, "quasiparticle_weight_at_valence_top": 0.7, "quasiparticle_weight_at_conduction_bottom": 0.74, "gap_between_the_same_states_in_r²SCAN_eV": 0.39, "gap_between_the_same_states_with_bare_exchange_eV": 7.4, "band_gap_with_spin_orbit_eV": 0.92, "least_direct_gap_with_spin_orbit_eV": 0.92}, "structure": {"cell": {"a": 12.314, "b": 5.816, "c": 5.8, "beta": 116.01}, "sites": [["Cu", "4c", 0.2499, 0, 0.3033], ["Hg", "2a", 0, 0.5007, 0], ["Si", "2b", 0, 0.0482, 0.5], ["Te", "4c", 0.1412, 0.7927, 0.861], ["S", "4c", 0.1261, 0.2376, 0.4032]], "relaxed_in": "r²SCAN", "starting_structure": "a calculated one from the Open Quantum Materials Database"}, "ground_state": {"method": "r²SCAN", "program": "dft", "energy_above_hull_meV_per_atom": 76, "band_gap_eV": 0.39, "band_gap_with_spin_orbit_eV": 0.35, "magnetic_order": "none"}, "notes_on_the_results": {"notes": ["On 64 k-points, with the screening and the empty bands cut off at 100 eV, G₀W₀'s gap is an unconverged 0.64 eV between the final edge states. Extrapolating the mesh, from 32 and 64 points, changes that by +0.06 eV. The DFT code's own correction for the incomplete basis, taken from two further runs on that finer mesh, one without it and one with it and with the program's own choice of bands and screening cutoff, changes it by +0.26 eV. The numerical error is about ±0.26 eV, mostly from the basis. The basis's share of that error isn't measured for this crystal, but is taken as 40% of the correction, and at least 0.25 eV.", "The compact d levels of Cu converge very slowly with the basis in GW, so where they form a band edge, the gap rests on the DFT code's correction for that basis, and may be off by a few tenths of an eV.", "With the coupling, r²SCAN's least direct gap is 0.35 eV. Its bands are taken not to be inverted, since the states on the gap's two sides don't exchange their weights on the elements.", "As is usual, this G₀W₀ takes only the self-energy's diagonal, and linearises the quasiparticle equation. The weights Z are from the runs without the basis correction.", "The DFT code gives the quasiparticle levels and their correction for the basis, and our own scripts extrapolate them in k-points and interpolate them onto a denser mesh of k-points."]}, "run_times": {"this_property": ["G₀W₀@r²SCAN quasiparticle energies with their ground state, 2 runs (8 atoms, 477 bands, 100 eV screening cutoff): 19 s (32 k-points) and 33 s (4×4×4 k-mesh) on 16 vCPUs (AMD EPYC).", "r²SCAN single point with band energies, 2 runs (8 atoms): 16 s (75 k-points, bands at 7 k-points) and 22 s (135 k-points, bands at 24 k-points) on 4 vCPUs (AMD EPYC).", "G₀W₀@r²SCAN quasiparticle energies without the basis correction, with their ground state (8 atoms, 4×4×4 k-mesh, 477 bands, 100 eV screening cutoff): 1.9 min on 4 vCPUs (Intel Xeon).", "G₀W₀@r²SCAN quasiparticle energies with the basis correction, with their ground state (8 atoms, 4×4×4 k-mesh, 300 bands, 100 eV screening cutoff): 2.3 min on 4 vCPUs (Intel Xeon).", "r²SCAN+SOC single point with band energies, 2 runs (8 atoms, 75 k-points): 11 s (bands at 7 k-points) and 19 s (with a search for the band edges over many further k-points) on 16 vCPUs (AMD EPYC).", "Together these used 41 vCPU-minutes."]}}